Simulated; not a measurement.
{"formula": "TiIrPdZn", "space_group": "I-4m2", "property": "Bader charges", "method": {"name": "r²SCAN, with Bader's analysis of the density", "program": "our DFT code", "known_error": "In our tests on over 100 crystals, our DFT code's and VASP's mean charges of an element differed by 0.01 e in the median, and by about 0.3 e at most, in perchlorates, where our DFT code's match a calculation with all the electrons."}, "notes": ["A Bader charge is not an oxidation state: in a salt it's usually smaller, and in an alloy it also counts how the atoms share the space.", "Our own script averages the atoms' charges, and gives any maximum of the density on a bond between two like atoms of a non-metal or metalloid to those atoms.", "Electrons between the atoms, as in an electride, count as an atom's unless the density has a maximum there.", "The values leave out spin–orbit coupling."], "values": {"mean_charges_e": {"Ti": 1.57, "Ir": -1.26, "Pd": -0.65, "Zn": 0.34}, "mean_basin_volumes_Å3": {"Ti": 9.0, "Ir": 20.4, "Pd": 16.7, "Zn": 11.2}}, "structure": {"cell": {"a": 4.063, "c": 6.936}, "sites": [["Ti", "2a", 0, 0, 0], ["Ir", "2c", 0, 0.5, 0.25], ["Pd", "2d", 0, 0.5, 0.75], ["Zn", "2b", 0, 0, 0.5]], "relaxed_in": "r²SCAN", "starting_structure": "a calculated one from the Alexandria database"}, "ground_state": {"method": "r²SCAN", "program": "our DFT code", "energy_above_hull_meV_per_atom": 61, "magnetic_order": "none"}, "run_times": {"this_property": ["Our DFT code, r²SCAN single point with Bader charges (4 atoms, 3,888 k-points): 31 s on 4 vCPUs (AMD EPYC)."]}}